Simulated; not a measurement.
{"formula": "SrCo2Si2", "space_group": "I4/mmm", "property": "dilute substitutional solute", "of": {"solute": "As"}, "method": {"name": "r²SCAN supercell, relaxed in a fixed cell and corrected for its strain", "program": "dft", "known_error": "In pure non-magnetic metals, plain r²SCAN missed 22 measured heats of solution by 0.13 eV on average and up to 0.5, 32 changes of volume by 0.6 Å³ and up to 3.8, with transition metals' the worst, and 18 bindings with a vacancy by 0.07 eV and up to 0.2, and all three heats at saturation were 0.3 to 0.7 eV too high; no compound was checked."}, "notes": ["One atom of As took the place of one of Si or Co or Sr in a supercell of 60 atoms that repeats every 10.8 Å, and the atoms were relaxed in the fixed cell. Each of three unlike sites was calculated."], "values": {"replaces": "Si", "heat_of_solution_from_its_element_eV": -1.34, "chemical_potential_of_the_replaced_atom_for_that_heat_from_its_element_eV": -1.01, "heat_of_solution_at_saturation_eV": 1.53, "change_of_volume_Å3_per_solute_atom": 1.4}, "structure": {"cell": {"a": 3.906, "c": 10.832}, "sites": [["Sr", "2a", 0, 0, 0], ["Co", "4d", 0, 0.5, 0.25], ["Si", "4e", 0, 0, 0.3516]], "relaxed_in": "r²SCAN", "starting_structure": "a calculated one from the Materials Project"}, "ground_state": {"method": "r²SCAN", "program": "dft", "energy_above_hull_meV_per_atom": 0, "magnetic_order": "none"}, "notes_on_the_results": {"notes": ["Its heat of solution on Si is −1.34 eV, counted from black As (space group Cmce, not its usual form), so dissolving it gives off heat. That is for the growth of the host that favours the solute most, with a chemical potential, counted from the element at 0 K, of −1.01 eV for Si, in equilibrium with elemental Co and solid SrCoSi (structure by analogy). The heat would be 1.67 eV on Co and 2.32 eV on Sr, in the growth that favours each. So those differences needn't be site preferences. The As prefers the site of Si to that of Co by 3.24 eV where the host is grown poorest in Si, the site of Si to that of Co by 2.74 eV where it is poorest in Co, and the site of Si to that of Co by 3.19 eV where it is poorest in Sr. At saturation the heat on Si is 1.53 eV, with chemical potentials, counted from the elements at 0 K, of −2.83 eV for As and −0.96 eV for Si, in equilibrium with elemental Co, solid CoSi from the Materials Project and solid Sr₃As₂ (structure by analogy). That heat depends on how stable solid Sr₃As₂ really is, for which only a predicted structure was used. The higher the heat at saturation, the less dissolves.", "With the As on Si, relaxing moves the nearest atoms: 4 Co by 0.01 Å outwards. The As ends 0.12 Å off the site, and as nearest neighbours has 4 Co at 2.31 Å. By the cell's stress and the host's bulk modulus, each atom of As would swell the crystal by 1.4 Å³, or 9% of a mean atom's volume. This state has no moments, and no run started with one on the solute.", "On Co the As would change the volume by +10.2 Å³, and has 4 Si at 2.33 to 2.48 Å and 2 Co at 2.46 Å. On Sr it would change the volume by −7.4 Å³, ends 1.01 Å off the site, and has 4 Co at 2.51 Å and 5 Si at 2.83 to 2.86 Å.", "No site between the atoms was calculated. Each cell was relaxed again after the As had been pushed 0.3 Å off its place, so that no symmetry could hold it. That lowered the cell's energy by 0.08 eV for the lone As on Co and 1.00 eV for the lone As on Sr, and the results above are for those forms. A lower form may still have been missed. Zero-point motion and the entropy of vibrations are left out."]}, "run_times": {"this_property": ["Choice of a supercell: 2 s on 16 vCPUs (AMD EPYC).", "r²SCAN single point, 3 runs (5 atoms, 1,728 k-points): 6 to 13 s each on 4 vCPUs (AMD EPYC), summing to 29 s.", "r²SCAN single point, 10 runs (60 atoms): from 31 s (16 k-points, spin-polarised) to 5.5 min (144 k-points) on 16 vCPUs (AMD EPYC), summing to 24 min.", "r²SCAN relaxation in a fixed cell, 11 runs (60 atoms, 16 k-points): from 20 s (4 steps) to 90 s (9 steps) on 16 vCPUs (AMD EPYC), summing to 8.2 min.", "Together these used 8.5 vCPU-hours.", "Its runs, timed or not, include those on the perfect crystal, but not any shared ones behind its elements' energies and its competing phases."]}}